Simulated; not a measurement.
{"formula": "Y2FeIrGa4", "space_group": "Amm2", "property": "altermagnetism and spin splitting", "method": {"name": "r²SCAN", "program": "dft", "known_error": "Its classing of a given order agreed with a second analysis for all 137 antiferromagnets in our tests, so it is as sure as the calculated order and structure."}, "notes": ["The values leave out spin–orbit coupling.", "The remaining notes are on the crystal's structure and ground state.", "r²SCAN puts the magnetic metals Cr, Fe and Co too low in energy beside many of their compounds, so one that has been made can seem unstable, most of all where that element is among its competing phases.", "r²SCAN can give a metal moments that are too large, or that the real one lacks, and can choose the wrong order."], "structure": {"cell": {"a": 6.619, "b": 4.238, "c": 10.286}, "sites": [["Y", "2a", 0, 0, 0], ["Y", "2b", 0.5, 0, 0.1605], ["Fe", "2a", 0, 0, 0.2871], ["Ir", "2b", 0.5, 0, 0.876], ["Ga", "4c", 0.1919, 0, 0.7154], ["Ga", "4c", 0.3025, 0, 0.4455]], "relaxed_in": "r²SCAN", "starting_structure": "a calculated one from the Open Quantum Materials Database"}, "values": {"is_altermagnet": false, "largest_spin_moment_within_a_sphere_μB": 2.66}, "ground_state": {"method": "r²SCAN", "program": "dft", "energy_above_hull_meV_per_atom": 94, "magnetic_order": "antiferromagnetic"}, "notes_on_the_results": {"notes": ["In the calculated order, spins are parallel out to 5.56 Å, and opposed in all of the Fe–Fe pairs at 6.62 Å and in all at 7.86 Å. The real crystal's pattern can be another.", "It isn't an altermagnet, since a translation takes one spin's atoms to the other's, which makes the two spins' bands the same at every k-point. None of the orders that were searched is one."]}}